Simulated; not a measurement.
{"formula": "DyTiGe", "space_group": "P4/nmm", "property": "Bader charges", "method": {"name": "r²SCAN, with Bader's analysis of the density", "program": "our DFT code", "known_error": "In our tests on ten compounds of lanthanides with 4f in the core, our DFT code's charge on the lanthanide was 0.03 to 0.08 e higher than VASP's, and no other element's differed by more."}, "notes": ["A Bader charge is not an oxidation state: in a salt it's usually smaller, and in an alloy it also counts how the atoms share the space.", "Our own script averages the atoms' charges, and gives any maximum of the density on a bond between two like atoms of a non-metal or metalloid to those atoms.", "Electrons between the atoms, as in an electride, count as an atom's unless the density has a maximum there.", "The remaining notes are on the crystal's structure and ground state.", "Dy is calculated as trivalent, with its 4f electrons held in the core, so their moment and levels are left out. Its PAW file is pslibrary's, regenerated with an added f projector that was set by agreement with VASP.", "r²SCAN can give a metal moments that are too large, or that the real one lacks, and can choose the wrong order."], "caution": "The crystal's structure or ground state is in some doubt; see the notes after the results.", "structure": {"origin_choice": 2, "cell": {"a": 4.033, "c": 7.716}, "sites": [["Dy", "2c", 0.25, 0.25, 0.348], ["Ti", "2a", 0.75, 0.25, 0], ["Ge", "2c", 0.25, 0.25, 0.7577]], "relaxed_in": "r²SCAN", "starting_structure": "a measured one from the Crystallography Open Database"}, "values": {"mean_charges_e": {"Dy": 1.39, "Ti": 0.77, "Ge": -2.16}, "mean_basin_volumes_Å3": {"Dy": 18.8, "Ti": 14.4, "Ge": 29.6}}, "ground_state": {"method": "r²SCAN", "program": "our DFT code", "energy_above_hull_meV_per_atom": 0, "magnetic_order_without_4f_moments": "ferromagnetic"}, "notes_on_the_results": {"notes": ["The remaining notes are on the crystal's structure and ground state.", "Learned potentials relaxed some other structures of this formula and put them higher, and DFT didn't calculate them, so one may still be lower.", "A non-collinear magnetic order, of which none was calculated, is likely to be lower."]}, "run_times": {"this_property": ["Our DFT code, r²SCAN single point with Bader charges (6 atoms, 720 k-points, spin-polarised): 48 s on 4 vCPUs (AMD EPYC)."]}}